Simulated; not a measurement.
{"formula": "Sr2IrAgC", "space_group": "P4/mmm", "property": "relaxed structure and formation energy", "method": {"name": "r²SCAN", "program": "dft", "known_error": "On alloys and other crystals with few anions or none in our tests, it missed measured formation enthalpies by 0.05 eV per atom and volumes by 1.5% on average. Its competing phases and elements may have used any of our builds. Put on one zero, their energies agreed within 0.13 meV per atom in nine of ten, but about one magnetic run in fifty ended in another state."}, "notes": ["A learned potential took the relaxation's first steps, and DFT finished it. No distortion of lower symmetry was looked for, except any that an order of spins or orbitals brings, so the crystal may be unstable against one.", "The values with spin–orbit coupling rest on a further run, with no atom moved. All the others leave it out.", "The hull is built from a list of measured and predicted phases of these elements, in the same method. Most of those were relaxed by a learned potential and then loosely by DFT, which in a few left the potential's cell as it was.", "In our tests the cohesive energies of 22 transition metals missed by 0.4 eV per atom on average, and a compound carries its elements' errors in proportion.", "The states at the Fermi level are averaged over about 0.1 eV.", "Our list of phases has no other structure of this formula, so none was compared."], "structure": {"cell": {"a": 5.514, "c": 3.848}, "sites": [["Sr", "2e", 0, 0.5, 0.5], ["Ir", "1a", 0, 0, 0], ["Ag", "1c", 0.5, 0.5, 0], ["C", "1b", 0, 0, 0.5]], "relaxed_in": "r²SCAN", "before_relaxation": {"source": "a calculated one from the Alexandria database", "space_group": "P4/mmm", "cell": {"a": 5.545, "c": 3.882}, "sites": [["Sr", "2e", 0, 0.5, 0.5], ["Ir", "1a", 0, 0, 0], ["Ag", "1c", 0.5, 0.5, 0], ["C", "1b", 0, 0, 0.5]]}}, "values": {"formation_energy_eV_per_atom": -0.278, "energy_above_hull_meV_per_atom": 13, "cohesive_energy_eV_per_atom": 4.52, "band_gap_eV": 0.0, "states_at_fermi_level_per_eV_per_atom": 0.34, "unenhanced_sommerfeld_coefficient_mJ_per_K2_per_mol_of_atoms": 0.81, "density_g_per_cm3": 6.92, "volume_Å3_per_atom": 23.4, "magnetic_order": "none", "formation_energy_with_spin_orbit_eV_per_atom": -0.275, "band_gap_with_spin_orbit_eV": 0.0, "states_at_fermi_level_with_spin_orbit_per_eV_per_atom": 0.35, "dimensions_of_bonding": 3, "is_polar": false, "nearest_neighbours_Å": {"Ir–C": 1.92, "Sr–C": 2.76, "Sr–Ag": 3.36}, "neighbours": {"Sr": "2 C at 2.76 Å (180° apart), 4 Ir at 3.36 Å and 4 Ag at 3.36 Å", "Ir": "2 C at 1.92 Å (180° apart) and 8 Sr at 3.36 Å", "Ag": "8 Sr at 3.36 Å", "C": "2 Ir at 1.92 Å (180° apart) and 4 Sr at 2.76 Å [CIr₂Sr₄ octahedron]"}, "shortest_distances_of_other_pairs_Å": {"Sr–Sr": 3.85, "Ir–Ir": 3.85, "Ag–Ag": 3.85, "Ir–Ag": 3.9}, "lowest_mixture_of_other_formulas": [{"formula": "Sr3IrC4", "space_group": "C2/m", "share_of_atoms": 0.4, "formation_energy_eV_per_atom": -0.24, "structure_is_from": "Alexandria"}, {"formula": "SrAg2", "space_group": "Imma", "share_of_atoms": 0.3, "formation_energy_eV_per_atom": -0.287, "structure_is_from": "the Materials Project"}, {"formula": "SrIr", "space_group": "P6_3/mmc", "share_of_atoms": 0.3, "formation_energy_eV_per_atom": -0.361, "structure_is_by_analogy": true}], "energy_above_that_mixture_meV_per_atom": 13}, "notes_on_the_results": {"notes": ["The formation energy is relative to fcc Sr (ferromagnetic in r²SCAN, unlike the real metal; the moments lower that metal by about 8 meV per Sr atom), fcc Ir, fcc Ag and graphite.", "No lower state came from starting with parallel spins."]}, "run_times": {"relaxation_and_ground_state": ["The learned potential PET-MAD, first guess at the structure, which DFT may not use (5 atoms): 15 s on 4 vCPUs (AMD EPYC).", "r²SCAN single point, 5 runs (5 atoms): from 6 s (72 k-points, spin-polarised) to 12 s (784 k-points) on 4 vCPUs (AMD EPYC), summing to 44 s.", "r²SCAN relaxation (5 atoms, 300 k-points, 4 steps): 10 s on 4 vCPUs (AMD EPYC).", "r²SCAN single point with band energies (5 atoms, 350 k-points, bands at 194 k-points): 12 s on 4 vCPUs (AMD EPYC).", "r²SCAN single point with density of states (5 atoms, 250 k-points, 2,000-point k-mesh for the density of states): 13 s on 4 vCPUs (AMD EPYC).", "r²SCAN+SOC single point with density of states (5 atoms, 250 k-points, 2,000-point k-mesh for the density of states): 23 s on 16 vCPUs (AMD EPYC).", "Together these used 12 vCPU-minutes."]}}